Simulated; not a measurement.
{"step": "Al(CH3CH(CH2)CH3)(Cp)* → Al(Cp)* + CH3CH(CH2)CH3*", "abbreviations": {"CH3CH(CH2)CH3": "isobutyl, C4H9", "Cp": "cyclopentadienyl, C5H5"}, "face": "γ-TiAl(110)", "about": "Part of a network of reactions for the thermal atomic layer deposition of TiAl on itself. The slab was cut from the crystal at rev-vdW-DF2's lattice (a = 2.808, c = 4.064 Å), and is 8.4 Å thick, with its lowest 57% of atoms held and Al outermost. Its indices are those of the usual four-atom cell, whose a is √2 times that one. In rev-vdW-DF2 it had the lowest surface energy, by only 1 to 3%, of 8 endings of 5 low-index faces that aren't polar, each in its smallest cell, at chemical potentials midway between those of the film's equilibria with its two neighbouring solids. In rev-vdW-DF2's tests of this slab with Cl, CO and an adatom, a finer k-mesh than the energies' moved an energy of adsorption by up to 0.02 eV (1.3%), a wider cell (where the site was the same) by 0.02 eV (1.4%), and more held layers by 0.09 eV (6.0%), where the percentages are of those energies' mean size. The film is taken to be this form of the crystal, though it may grow in another, or be amorphous. The clean slab has no moment in rev-vdW-DF2, but r²SCAN+rVV10 has a magnetic state that is 5 meV an atom lower, which isn't used.", "method": "Plane-wave PAW DFT in our DFT code. rev-vdW-DF2 made the structures and vibrations, from starts that learned potentials proposed, and r²SCAN+rVV10, optB88-vdW and RPBE are single points on those structures. optB88-vdW is close kin to rev-vdW-DF2, so their agreement shows little, and RPBE has no dispersion, so it binds large fragments too weakly. A star marks what is adsorbed. Each fragment is alone in its cell on a clean face, where a film that grows is crowded and rough. Energies are electronic, with no zero-point energy unless they say so. The slab is Al64Ti48, with its lowest 64 atoms held, in a cell of 1.83 nm² by 27.5 Å, with a dipole correction. Its k-mesh is 2×2 shifted for structures and 2×2 shifted for energies, which are extrapolated from a Gaussian smearing of 0.2 eV. Each energy had a search for lower electronic states. rev-vdW-DF2's also tested for a magnet, and the other methods have spin only where it found one. Wavenumbers are with the slab held still, so by the reduced mass the stretch of a bond to one of its atoms is too low, by up to about half where that atom is much the lighter. Reactants and products are each at their lowest found, and apart, from runs that aren't among those timed here. Atoms count as bonded within 1.22 times the sum of their covalent radii plus 0.1 Å, and hollows of different stacking aren't told apart.", "search": "The learned potential PET-MAD began 18 scans and 40 guesses with the bonds half made, and refined the lowest, which it also tried at 24 other places. Another learned potential climbed from 32 copies of the lowest tops. DFT tried 3 of the lowest paths, and a lower one may exist. Moves between sites and conformers are taken to be faster than the step. One calculator jumped between all these structures, which is the likely cause of any warning on its trajectory's energy.", "known_errors": ["Against 15 barriers of small molecules on Ru, Rh, Ir and NiAl, derived from measurements (three are those of functionals that match molecular beams, one of them RPBE), the mean absolute error was 0.41 eV (46% of the mean size) in rev-vdW-DF2, 0.50 (55%) in r²SCAN+rVV10, 0.35 (39%) in optB88-vdW and 0.16 (18%) in RPBE. On average rev-vdW-DF2 put the 7 from the gas 0.56 eV (77%) too low, the 5 splittings on the surface 0.29 eV (31%) too low and the 3 recombinations 0.28 eV (22%) too high. In rev-vdW-DF2, 29 differences between them of over 0.2 eV (0.87 on average) were 58% off, and 86% had the right sign. So rev-vdW-DF2 missed our pass mark (0.2 eV and 25%, with differences under 50% off and 85% right in sign). RPBE met it. Trends between faces are barely tested. No measured case had a halogen, a precursor or a large ligand, or was on Mo or a silicide.", "In all 26 whole reactions that were checked against tabulated enthalpies (of metal halides, carbonyls and RuO₄), all four methods put the way from the gaseous precursor to the film too far uphill, by a mean 1.6 to 1.9 eV a molecule (47% to 57% of the mean size). Their spread doesn't show this error, and how it's shared among the steps is unknown.", "A random 162 steps were searched again on PET-MAD alone, about three times as hard and from another seed. In rev-vdW-DF2 its top was over 0.1 eV lower (about 14% of a typical barrier) in 24, and that much higher in 11. Only 10 of the lower ones were converged saddles that lead to the products, and those were at most 0.5 eV lower.", "As a test of the program alone, VASP made r²SCAN+rVV10 single points on the same structures for 1099 steps of smaller fragments without spin. Its barriers differed from our DFT code's by a mean 0.004 eV (0.6% of their mean size), and by at most 0.03."], "outcome": "On the lowest proposed path DFT found no saddle, and its start relaxed straight to the products. The top is no stationary point: DFT relaxed it with its reacting coordinates held where PET-MAD's path was highest, and with springs on any other bond within the adsorbate that was about to part. Its distances from the slab were held too, as a first relaxation slid away from that point or was otherwise unsound.", "top_above_the_reactants_eV": {"rev-vdW-DF2": 0.15, "r²SCAN+rVV10": 0.13, "optB88-vdW": 0.15, "RPBE": 0.09, "range": "0.06 eV, 46% of their mean size (0.02 eV without RPBE)"}, "reaction_energy_eV": {"rev-vdW-DF2": 0.0, "r²SCAN+rVV10": -0.07, "optB88-vdW": 0.01, "RPBE": -0.36, "range": "0.37 eV, 336% of their mean size (0.08 eV without RPBE)", "signs": "too near zero to tell"}, "rates": {"about": "By transition-state theory, at kT/h over the highest in free energy of the top and the two sides, with no tunnelling, diffusion or count of equivalent paths. Where two fragments meet, a constant is per site, and is to be multiplied by both coverages. The adsorbate's atoms vibrate harmonically on a rigid slab, with imaginary modes and those under 50 cm⁻¹ raised to that, which understates the entropy of what is loosely bound.", "°C": [200, 300, 400], "forward": {"rev-vdW-DF2_zero_point_change_to_the_top_eV": 0.0, "rev-vdW-DF2_prefactor_over_the_top_at_300_°C_per_s": "1.6e+12", "log10_rate_constant_per_s": {"rev-vdW-DF2": [10.6, 10.9, 11.1], "r²SCAN+rVV10": [10.8, 11.1, 11.2], "optB88-vdW": [10.5, 10.8, 11.0], "RPBE": [11.2, 11.4, 11.5], "range": [0.7, 0.6, 0.5], "range_without_RPBE": [0.3, 0.3, 0.2]}}, "backward": {"rev-vdW-DF2_zero_point_change_to_the_top_eV": 0.0, "rev-vdW-DF2_prefactor_over_the_top_at_300_°C_per_s": "3.3e+11", "log10_rate_constant_per_s": {"rev-vdW-DF2": [9.9, 10.2, 10.4], "r²SCAN+rVV10": [9.4, 9.8, 10.0], "optB88-vdW": [10.0, 10.2, 10.4], "RPBE": [6.7, 7.6, 8.2], "range": [3.3, 2.6, 2.2], "range_without_RPBE": [0.6, 0.4, 0.4]}}}, "in_rev-vdW-DF2": {"apart": {"Al(CH3CH(CH2)CH3)(Cp)*": "Al to 3 Al and 1 Ti; C to 1 Al", "Al(Cp)*": "Al to 4 Al and 1 Ti", "CH3CH(CH2)CH3*": "C to 1 Al"}, "along_the_path": {"top": {"eV_against_the_top_on_the_structures_mesh": 0.0, "parting_Al1–C2_Å": 3.29, "bonded": "Al to 4 Al and 1 Ti; C to 1 Al"}, "after": {"eV_against_the_top_on_the_structures_mesh": -0.12, "parting_Al1–C2_Å": 3.29, "bonded": "Al to 4 Al and 1 Ti; C to 1 Al"}}, "at_the_top": {"bonds_to_the_slab_Å": {"Al1–Ti(s)": [2.54], "Al1–Al(s)": [2.75, 2.79, 2.87, 2.88], "C2–Al(s)": [2.04]}, "own_bonds_Å": {"C2–C5": 1.54, "C5–C7": 1.53, "C5–C11": 1.53, "Al1–C15": 2.27, "Al1–C17": 2.14, "C15–C17": 1.45, "Al1–C19": 2.5, "C17–C19": 1.43, "C19–C21": 1.42, "C15–C23": 1.41, "C21–C23": 1.42}, "bader_charge_e": -1.02, "bader_charges_e": {"Al1": 0.51, "C2": -0.63, "C5": 0.07, "C7": 0.02, "C11": 0.01, "C15": -0.26, "C17": -0.37, "C19": -0.12, "C21": -0.19, "C23": -0.11}, "work_function_eV": {"clean": 4.27, "with_it": 4.0}, "d_band_centre_of_the_bonded_atoms_when_clean_eV": 1.13, "largest_move_of_a_slab_atom_Å": 0.39, "wavenumbers_cm-1": "17 32 46 64 72 98 106 126 140 148 171 190 205 237 257 300 367 395 429 532 580 596 602 753 758 792 799 825 828 857 872 890 931 934 981 988 1002 1028 1046 1053 1101 1131 1150 1181 1238 1296 1310 1319 1341 1341 1359 1385 1406 1418 1426 1435 1443 1451 2841 2895 2901 2918 2949 2979 2980 2986 2990 3104 3119 3127 3136 3145", "structure_Å": "Al1 0.00 0.00 1.25; C2 2.83 1.31 2.32; H3 2.05 0.97 3.02; H4 2.75 2.41 2.31; C5 4.19 0.89 2.88; H6 4.95 0.99 2.07; C7 4.65 1.80 4.02; H8 3.93 1.77 4.86; H9 4.73 2.84 3.69; H10 5.64 1.49 4.41; C11 4.17 -0.58 3.32; H12 5.17 -0.93 3.61; H13 3.78 -1.24 2.53; H14 3.51 -0.70 4.20; C15 0.15 -0.93 3.31; H16 1.18 -1.13 3.59; C17 -0.48 0.38 3.30; H18 -0.05 1.31 3.65; C19 -1.85 0.18 2.93; H20 -2.59 0.97 2.81; C21 -2.05 -1.20 2.68; H22 -3.00 -1.68 2.44; C23 -0.82 -1.88 2.92; H24 -0.66 -2.95 2.82; Ti(s) 0.15 -0.04 -1.29; Al(s) -2.24 -0.99 0.02; Al(s) 0.20 2.48 -0.01; Al(s) 0.02 -2.59 -0.01; Al(s) 2.57 0.88 0.34"}}, "notes": ["Whatever has over nine atoms other than H is in a wider cell than the rest. Each energy is taken against its own cell's clean slab."], "run_times": ["a search for a fragment's poses with the learned potential PET-MAD (136 atoms): 1,709 s on 16 vCPUs (AMD EPYC).", "a search for a step's saddles with the learned potential PET-MAD (136 atoms): 2,628 s on 16 vCPUs (AMD EPYC).", "rev-vdW-DF2 search for a saddle and its ends in our DFT code, with the learned potential PET-MAD choosing the steps, 3 runs (136 atoms): 933 to 7,124 s each on 16 vCPUs (Intel Xeon).", "rev-vdW-DF2 relaxation of a slab in our DFT code (112 atoms): 58 s on 16 vCPUs (AMD EPYC).", "rev-vdW-DF2 single point on a slab in our DFT code, with a search for lower electronic states, 3 runs (112 to 136 atoms): 32 to 714 s each on 16 vCPUs (AMD EPYC, Intel Xeon).", "r²SCAN+rVV10 single point on a slab in our DFT code, with a search for lower electronic states, 2 runs (112 to 136 atoms): 96 to 222 s each on 16 vCPUs (AMD EPYC, Intel Xeon).", "optB88-vdW single point on a slab in our DFT code, with a search for lower electronic states, 2 runs (112 to 136 atoms): 53 to 73 s each on 16 vCPUs (AMD EPYC, Intel Xeon).", "RPBE single point on a slab in our DFT code, with a search for lower electronic states, 2 runs (112 to 136 atoms): 35 to 100 s each on 16 vCPUs (AMD EPYC, Intel Xeon).", "searches for saddles and their ends with a learned potential, and not DFT (136 atoms): 35 s on one shared H100.", "rev-vdW-DF2 relaxation of a held top in our DFT code, with the learned potential PET-MAD choosing the steps (136 atoms): 113 s on 16 vCPUs (AMD EPYC).", "rev-vdW-DF2 force constants of an adsorbate by finite differences in our DFT code, 4 runs (136 atoms): 1,230 to 2,912 s each on 16 vCPUs (Intel Xeon)."]}